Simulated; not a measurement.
{"formula": "RbLu(SO4)2", "space_group": "P2/c", "property": "lattice thermal conductivity", "of": {"temperature_K": 300}, "method": {"name": "the phonons' Boltzmann equation with three-phonon, four-phonon and isotope scattering, and wave-like tunnelling between branches, on forces from r²SCAN", "program": "The DFT code, and phono3py 4.13, with our own scripts for the force constants, the four-phonon rates and the isotopes' scattering", "known_error": "In our test of r²SCAN near 300 K on 44 crystals that are bonded in three dimensions, it lay typically 13% above single crystals' measured values and 50% above polycrystals', and one in ten was off by a factor of 2. Our first tests had four-phonon rates from the quartic constants alone. With this record's method, on r²SCAN's or r²SCAN+rVV10's forces from the DFT code, 68 crystals' conductivities near 300 K lay a median of 12% above their measured values, and missed them by a factor of 1.3 on average. Most of those have no molecular ion."}, "notes": ["The crystal is taken as perfectly ordered, and any mixing of its elements on one kind of site, as in a solid solution, would usually lower the conductivity, and greatly if their masses differ widely.", "The conductivity is a mean over directions, for the perfect lattice as it is at 0 K, whether or not that survives to this temperature.", "The force constants were fitted to the forces in 70 randomly displaced supercells, with Born charges found by perturbation theory with r²SCAN.", "The strongest bonds set the cubic forces' share, which says little of a loosely held atom.", "The carriers' medians are weighted by the heat that each mode carries, and that of the free path needn't be the product of the other two. These medians follow whichever modes still carry the heat, so more scattering can raise them.", "The carriers' speed along a direction is only its part that way, and the figures that name no direction are of the mean.", "Branches are counted from the lowest at each wavevector.", "The phonons' mesh has 225 wavevectors, and a listed mode's share of the heat is that of all its equivalent wavevectors together. The modes nearest Γ also stand for the longer waves that the mesh misses, so their shares, and those of the lowest frequencies, depend on the mesh.", "Tunnelling between branches is in the conductivity, and is left out of the shares of the heat and of the medians.", "Wavevectors q are in the reciprocal axes of the conventional cell.", "The remaining notes are on the crystal's structure and ground state.", "The gap in r²SCAN is typically 20 to 30% too narrow, by our tests."], "structure": {"cell": {"a": 8.791, "b": 5.081, "c": 7.591, "beta": 95.73}, "sites": [["Rb", "2e", 0, 0.1866, 0.25], ["Lu", "2f", 0.5, 0.1025, 0.25], ["S", "4g", 0.286, 0.3228, 0.8424], ["O", "4g", 0.1441, 0.3166, 0.9234], ["O", "4g", 0.2812, 0.1515, 0.6832], ["O", "4g", 0.3257, 0.4044, 0.2971], ["O", "4g", 0.4191, 0.2077, 0.9597]], "relaxed_in": "r²SCAN", "starting_structure": "a calculated one from the Materials Project"}, "values": {"conductivity_W_per_m_K": 1.4, "conductivity_by_axis_W_per_m_K": {"a": 0.87, "b": 1.8, "c": 1.6}, "principal_conductivities_W_per_m_K": [0.83, 1.6, 1.8], "isotopically_pure_conductivity_W_per_m_K": 1.4, "conductivity_in_100_nm_grains_W_per_m_K": 1.2, "conductivity_by_axis_within_one_100_nm_grain_W_per_m_K": {"a": 0.76, "b": 1.5, "c": 1.4}, "frequency_below_which_heat_is_carried_in_100_nm_grains_cm-1": {"50%": 51, "90%": 204}, "percent_of_heat_by_the_lowest_three_branches_in_100_nm_grains": 59, "lattice_thermal_diffusivity_mm2_per_s": 0.71, "isochoric_heat_capacity_MJ_per_m3_K": 1.97, "heat_carriers": {"median_free_path_nm": 11, "median_speed_km_per_s": 2.0, "median_lifetime_ps": 4.9, "percent_of_heat_capacity_that_carries_half_the_heat": 1.2}, "heat_carriers_along_the_best_direction": {"median_speed_km_per_s": 1.8, "median_lifetime_ps": 4.5, "percent_of_heat_capacity_that_carries_half_the_heat": 0.58}, "heat_carriers_along_the_worst_direction": {"median_speed_km_per_s": 1.3, "median_lifetime_ps": 5.6, "percent_of_heat_capacity_that_carries_half_the_heat": 0.46}, "frequency_below_which_heat_is_carried_cm-1": {"50%": 46, "90%": 174}, "percent_of_heat_by_frequency_cm-1": {"0 to 100": 83, "100 to 200": 9, "200 to 300": 2, "300 to 400": 0, "400 to 500": 1, "500 to 600": 1, "over 600": 5}, "percent_of_heat_by_branch": {"1": 22, "2": 20, "3": 23, "4": 5, "5": 4, "6": 2, "7 to 72": 24}, "modes_that_carry_the_most_heat": [{"branch": 3, "at": "q = (0, 1/9, 0)", "equivalent_wavevectors": 2, "frequency_cm-1": 33, "speed_km_per_s": 4.4, "lifetime_ps": 15, "percent_of_heat": 4.4}, {"branch": 3, "at": "q = (0, 1/9, 1/5)", "equivalent_wavevectors": 4, "frequency_cm-1": 46, "speed_km_per_s": 3.8, "lifetime_ps": 9.0, "percent_of_heat": 3.7}, {"branch": 2, "at": "q = (0, 0, 1/5)", "equivalent_wavevectors": 2, "frequency_cm-1": 22, "speed_km_per_s": 2.4, "lifetime_ps": 33, "percent_of_heat": 3.6}, {"branch": 1, "at": "q = (0, 1/9, 0)", "equivalent_wavevectors": 2, "frequency_cm-1": 18, "speed_km_per_s": 2.4, "lifetime_ps": 39, "percent_of_heat": 3.4}, {"branch": 1, "at": "q = (1/5, 1/9, 0)", "equivalent_wavevectors": 4, "frequency_cm-1": 22, "speed_km_per_s": 2.2, "lifetime_ps": 21, "percent_of_heat": 2.7}, {"branch": 3, "at": "q = (1/5, 0, 0)", "equivalent_wavevectors": 2, "frequency_cm-1": 28, "speed_km_per_s": 3.4, "lifetime_ps": 13, "percent_of_heat": 2.4}, {"branch": 3, "at": "q = (0, 0, 1/5)", "equivalent_wavevectors": 2, "frequency_cm-1": 34, "speed_km_per_s": 3.8, "lifetime_ps": 8.2, "percent_of_heat": 2.3}, {"branch": 2, "at": "q = (1/5, 1/9, 0)", "equivalent_wavevectors": 4, "frequency_cm-1": 25, "speed_km_per_s": 2.1, "lifetime_ps": 15, "percent_of_heat": 1.8}], "heat_capacity_weighted_anharmonic_linewidth_percent_of_frequency": 2.6, "cubic_forces_at_classical_thermal_displacements_percent_of_harmonic": 12, "four_phonon_percent_of_heat_carrying_phonons_scattering": 9, "tunnelling_percent_of_conductivity": 14}, "ground_state": {"method": "r²SCAN", "program": "dft", "energy_above_hull_meV_per_atom": 0, "magnetic_order": "none"}, "notes_on_the_results": {"notes": ["The isotopes' scattering is by Tamura's formula, with each atom's density of modes from our own sum over 13,888 wavevectors, in place of phono3py's widths.", "The four-phonon rates are our own sum of the golden rule. Beside the quartic constants, their amplitude has the cubic ones in second order, which cancel much of the quartic term where stiff bonds swing.", "Resonances, which the three-phonon rates already count, are subtracted from the four-phonon ones, and a rate that then falls below zero is set to zero.", "The direction of the lowest principal value lies 8° from the normal to b and c.", "The conductivity would be 9% higher without four-phonon scattering, and unchanged in the relaxation-time approximation.", "Our own correction for the longest sound waves, which phono3py's mesh samples poorly, gives 14% of the conductivity.", "The grains' walls are taken to scatter every phonon. The conductivity in grains includes 0.20 W/(m K) of tunnelling, which was calculated again with the walls' scattering added to the modes' widths. The values by axis within one grain include tunnelling.", "Tunnelling isn't calculated again for the mean values without four-phonon scattering and with one isotope of each element, but is held at 0.20 W/(m K).", "By the fitted force constants, the lowest optical mode at Γ is 52 cm⁻¹, moving the atoms mostly along c, with 78% of its kinetic energy on Rb and 16% on Lu; and the lowest mode of the waves that double the cell, at q = (1/2, 0, 0), is 28 cm⁻¹, moving the atoms mostly along c, with 56% of its kinetic energy on Lu, 29% on O and 15% on S. Under 40 cm⁻¹ the fit can be off by tens of cm⁻¹, and can hide a weak instability. A mode can be low because its atoms are heavy, so these shares needn't show which atom is held most loosely.", "A separate calculation of its harmonic spectrum, by frozen waves, found no imaginary mode at its own wavevectors."]}, "run_times": {"this_property": ["Drawing of randomly displaced supercells: 2 s on 4 vCPUs (AMD EPYC).", "r²SCAN single point, 68 runs: from 9 s (72 atoms, 4 k-points) to 26 s (120 atoms, 6 k-points) on 16 vCPUs (AMD EPYC), summing to 16 min.", "r²SCAN single point, 6 runs: from 22 s (72 atoms, 3 k-points) to 28 s (120 atoms, 1 k-point) on 4 vCPUs (AMD EPYC), summing to 2.5 min.", "r²SCAN DFPT permittivity and Born charges with their ground state (24 atoms, 32 k-points, further k-points of its own for the field's response): 19 s on 16 vCPUs (AMD EPYC).", "phono3py and our own script, phonon Boltzmann transport with three-phonon scattering and randomly sampled four-phonon processes, after a fit of force constants to given forces (24 atoms, 225 three-phonon q-points): 14 min on 16 vCPUs (AMD EPYC).", "Together these used 8.1 vCPU-hours."]}}